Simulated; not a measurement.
{"formula": "GeS2", "space_group": "P4_2/nmc", "property": "point defect", "of": {"defect": "interstitial S"}, "method": {"name": "r²SCAN+rVV10 supercell at one k-point, searched from several starting structures in PBEsol, corrected for its size, and set against HSE06's band edges", "program": "VASP 6.6.1, with our DFT code for the band edges and the permittivity, and pydefect 0.10.1 for the correction"}, "notes": ["Charges from 0 to −2 were calculated, in a supercell of 48 atoms whose images lie 9.8 Å apart. There, at one mean-value k-point, away from Γ, VASP relaxed eleven defect structures with PBEsol, and then, with r²SCAN+rVV10, the best at each charge that the defect held. A relaxation stops, often at its first step in the second functional, once it is predicted to gain under 4 meV more in the first or 8 meV in the second, and that gain is counted. One that runs out of steps may have up to 50 meV left. The size correction (after Kumagai and Oba) uses a static permittivity of 5.2 to 10.1 by axis.", "Only the nearest neighbours are listed, so longer bonds may be left out.", "The remaining notes are on the crystal's structure and ground state.", "A real form can lie above another if it is made at high pressure or temperature. DFT can also misrank two forms, as r²SCAN puts rutile above anatase, and hcp Co above bcc.", "The gap in r²SCAN+rVV10 is typically 20 to 30% too narrow, by our tests."], "caution": "Some of these results are doubtful; see the notes after them.", "values": {"stable_charges": null, "transition_levels": null, "formation_energy_with_fermi_level_at_valence_band_top_eV": null, "formation_energy_with_fermi_level_in_mid_gap_eV": null}, "structure": {"origin_choice": 2, "cell": {"a": 3.476, "c": 11.006}, "sites": [["Ge", "2a", 0.75, 0.25, 0.75], ["S", "4d", 0.25, 0.25, 0.1221]], "relaxed_in": "r²SCAN+rVV10", "starting_structure": "a calculated one from the Materials Project"}, "ground_state": {"method": "r²SCAN+rVV10", "program": "our DFT code", "energy_above_hull_meV_per_atom": 26, "magnetic_order": "none"}, "notes_on_the_results": {"notes": ["The band edges are HSE06's, by our DFT code, 2.3 eV apart. Aligned by the mean electrostatic potential, HSE06's valence-band top lies 0.46 eV below r²SCAN+rVV10's, and its conduction-band bottom 0.25 eV above r²SCAN+rVV10's, whose gap is 1.56 eV with the supercell's settings. Unless it is said below, a deep level stays put while those edges move, so its depth changes by that edge's shift.", "The defect's levels aren't settled, since at a charge of −2 the whole cell rearranged. Started from the same rearrangement, the perfect supercell gains nothing that matters in PBEsol, so the rearrangement is the defect's own, and reaches too far for this cell.", "The study goes on without counting those runs of the defect, so none of the numbers below is settled. The states that are counted give no level in the gap.", "At a charge of 0, it has 1 S at 2.01 Å and 1 Ge at 2.17 Å, and one S atom has moved 0.9 Å away from it.", "Formation energy, not settled: 1.70 eV with the Fermi level in mid-gap (1.70 eV at the valence-band top and 1.70 eV at the conduction-band bottom), under the conditions of growth that favour the defect most, with a chemical potential, counted from the element at 0 K, of 0.00 eV for S, in equilibrium with elemental S. Under the conditions that favour it least, it costs 0.56 eV more.", "At a charge of −2 at least one starting structure didn't settle, or rearranged the whole cell, and is left out. No run was made at a positive charge, since the search stops where PBEsol shows no level of the defect's own for more holes, so such a state isn't ruled out.", "These further numbers aren't settled. Another state at a charge of −2 isn't counted, since the whole cell rearranged. If it is counted, then by r²SCAN+rVV10's own states, at 0, −1 and −2, the uncounted state at a charge of −2 misses being stable by 0.21 eV.", "The remaining notes are on the crystal's structure and ground state.", "The crystal lies 26 meV per atom above another structure of this formula, a measured one (COD 1528803) in space group I-42d, whose strongest bonds, judged by their lengths, form a three-dimensional network."], "on_the_method": {"known_error": "This sort of defect wasn't checked systematically, but donors' levels deeper than 0.1 eV were 0.4 eV from measured ones on average, and anion vacancies' 0.6 eV; formation energies were 0.5 eV off for Schottky and Frenkel pairs, nearly all in halides, and a like calculation of neutral oxygen vacancies was 0.8 eV off."}}, "run_times": {"this_property": ["Our DFT code, r²SCAN single point, 2 runs (6 atoms): 6 s (64 k-points) and 7 s (288 k-points) on 4 vCPUs (AMD EPYC).", "Our DFT code, r²SCAN single point with band energies, 2 runs (6 atoms, 64 k-points): 7 s (bands at 21 k-points) and 8 s (bands at 67 k-points) on 4 vCPUs (AMD EPYC).", "Our DFT code, HSE06 single point with band energies (6 atoms, 98 k-points, bands at 4 k-points): 30 s on 16 vCPUs (AMD EPYC).", "Our DFT code, r²SCAN single point with band energies (6 atoms, 144 k-points, bands at 4 k-points): 6 s on 4 vCPUs (AMD EPYC).", "Our DFT code, r²SCAN DFPT Γ-point phonons, permittivity and Born charges with their ground state (6 atoms, 128 k-points, 432-point k-mesh for the density and further k-points of its own for the field's response): 29 s on 16 vCPUs (AMD EPYC).", "pydefect, finite-size charge corrections, 8 runs: 2 to 3 s each on 4 vCPUs (AMD EPYC), summing to 22 s.", "Its runs, timed or not, include those on the perfect crystal, and any on an element, but not those behind its hull of competing phases."]}}